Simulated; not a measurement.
{"formula": "YPO4", "space_group": "I4_1/amd", "property": "the optical frequencies, with the atoms that move in each", "method": {"name": "lattice dynamics at Γ, starting from the crystal as relaxed in PBE", "program": "our DFT code", "run_in": "PBE", "as_run": ["Our DFT code calculated the vibrations at Γ by perturbation theory in PBE, for the relaxed crystal."], "in_general": "The harmonic frequencies at the zone centre of the primitive cell are calculated in the ground state's own method and magnetic order, for a metal or an insulator. They leave out the longitudinal shift, anharmonicity and the rest of the zone, so they can't show that a crystal is stable. Against 15 or more crystals' measurements, r²SCAN's and HSE06's highest frequency was typically 2 or 3% off, more if soft. Our DFT code gives the force constants, or VASP the forces on displaced atoms, from which our own scripts take them. The scripts impose the crystal's symmetry and the acoustic sum rule, and find the modes."}, "notes": ["Our DFT code calculated the vibrations at Γ by perturbation theory in PBE, for the relaxed crystal."], "values": {"lowest_optical_vibration_at_Γ_in_cm⁻¹": 120, "highest_vibration_at_Γ_without_the_longitudinal_shift_in_cm⁻¹": 1010}, "structure": {"origin_choice": 2, "cell": {"a": 6.976, "c": 6.055}, "sites": [["Y", "4a", 0, 0.75, 0.125], ["P", "4b", 0, 0.25, 0.375], ["O", "16h", 0, 0.0758, 0.2143]], "relaxed_in": "PBE", "starting_structure": "a measured one from the Crystallography Open Database"}, "notes_on_the_results": {"notes": ["Optical vibrations at Γ in cm⁻¹, each with the element that has the largest share of its kinetic energy: 120 (100% O), 150 (×2, 46% O), 173 (85% Y), 196 (×2, 55% Y), 204 (×2, 49% Y), 221 (100% O), 272 (×2, 72% O), 283 (49% Y), 296 (62% O), 311 (100% O), 317 (×2, 95% O), 393 (100% O), 461 (100% O), 490 (×2, 73% O), 528 (100% O), 546 (×2, 79% O), 601 (66% O), 621 (71% O), 934 (100% O), 941 (×2, 58% O), 947 (100% O), 973 (×2, 58% O), 1009 (59% O), 1010 (54% O). In a polar crystal these are the transverse frequencies.", "Each element's frequency in cm⁻¹, if one of its atoms moved in every primitive cell, all in step, with the other atoms held, as a root mean square over sites and directions: Y 193, P 704 and O 565. The root mean square of all the frequencies at Γ, with the three acoustic ones as zero, is 549 cm⁻¹."]}, "run_times": {"this_calculation": ["Our DFT code, PBE DFPT Γ-point phonons with their ground state (12 atoms, 4×4×4 k-mesh): 72 s on 4 vCPUs (Intel Xeon)."]}}